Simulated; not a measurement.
{"formula": "BiVO4", "space_group": "I4_1/amd", "property": "point defect", "of": {"defect": "Si on V's site"}, "method": {"name": "r²SCAN supercell at one k-point, searched from several starting structures in PBEsol, relaxed in VASP, given its energies by single points in our DFT code, corrected for its size, and set against HSE06's band edges", "program": "VASP 6.6.1 for the supercells' structures, with our DFT code for their energies, our DFT code for the band edges and the permittivity, and pydefect 0.10.1 for the correction", "known_error": "Twenty-four acceptors' levels were 0.26 eV from measured ones on average, and mostly too deep, and localised holes were up to 0.8 eV too deep; formation energies were 0.5 eV off for Schottky and Frenkel pairs, nearly all in halides, and a like calculation of neutral oxygen vacancies was 0.8 eV off. All those tests but the oxygen vacancies' had VASP's energies for the supercells, and not our DFT code's. The cells weren't relaxed again in our DFT code, which would usually change the energies only slightly. A capture's relaxation and emission peak are more sensitive to that."}, "notes": ["Charges from +1 to −1 were calculated, in a supercell of 48 atoms whose images lie 9.7 Å apart. There, at one mean-value k-point, away from Γ, VASP relaxed nine defect structures with PBEsol, and then, with r²SCAN, the best at each charge that the defect held. A relaxation stops, often at its first step in the second functional, once it is predicted to gain under 4 meV more in the first or 8 meV in the second, and that gain is counted. One that runs out of steps may have up to 50 meV left. The size correction (after Kumagai and Oba) uses a static permittivity of 49 to 52 by axis.", "Only the nearest neighbours are listed, so longer bonds may be left out. In such a compound of Bi and V, HSE06's gap may be too wide as well as too narrow, and the levels' depths err with it. The edges' error also passes into the formation energies of charged states, and of those with a shallow or localised carrier.", "The remaining notes are on the crystal's structure and ground state.", "With spin–orbit coupling a gap in r²SCAN is usually too narrow, so it needn't be nearer the real one than the gap without."], "caution": "Some of these results are doubtful; see the notes after them.", "values": {"host_band_gap_eV": 3.74, "stable_charges": [0, -1], "further_charges_may_be_stable": true, "transition_levels": [{"charges": "0/-1", "above_valence_band_eV": 0.34, "below_conduction_band_eV": 3.4, "kind": "hole localised at the defect"}], "formation_energy_with_fermi_level_at_valence_band_top_eV": {"+1": null, "0": 1.93, "-1": 2.27}, "formation_energy_with_fermi_level_in_mid_gap_eV": 0.4, "growth_for_these_energies": {"favours_the_defect": "most", "chemical_potentials_from_elements_at_0_K_eV": {"Si": -6.86, "V": -6.39}, "in_equilibrium_with": ["O₂ gas at 1000 K and 1 bar", "solid SiO₂ from the Materials Project", "solid Bi₄Si₃O₁₂ from the Materials Project"]}, "unpaired_electrons": {"0": 1, "-1": 0}, "capture_of_a_carrier": {"charge_before": 0, "captures": "electron", "zero_phonon_line_eV": 3.4, "relaxation_energy_eV": 1.37, "mean_phonon_energy_meV": 55, "huang_rhys_factor": 24.8, "classical_barrier_to_nonradiative_capture_eV": 0.75, "emission_peak_if_radiative_eV": 2.03, "emission_width_at_300_K_eV": 0.73}}, "structure": {"origin_choice": 2, "cell": {"a": 7.303, "c": 6.441}, "sites": [["Bi", "4a", 0, 0.75, 0.125], ["V", "4b", 0, 0.25, 0.375], ["O", "16h", 0, 0.0689, 0.2059]], "relaxed_in": "r²SCAN", "starting_structure": "a measured one from the Crystallography Open Database"}, "ground_state": {"method": "r²SCAN", "program": "our DFT code", "energy_above_hull_meV_per_atom": 0, "magnetic_order": "none"}, "notes_on_the_results": {"notes": ["Aligned by the mean electrostatic potential, HSE06's valence-band top lies 0.46 eV below r²SCAN's, and its conduction-band bottom 0.42 eV above r²SCAN's, whose gap is 2.87 eV with the supercell's settings. These values leave out spin–orbit coupling, which narrows the ground state's gap by 0.20 eV. Unless it is said below, a deep level stays put while those edges move, so its depth changes by that edge's shift.", "The formation energies and levels are from single points in our DFT code with r²SCAN, at the same k-point, on the structures that VASP relaxed: the perfect cell's and the defect's at charges of +1 and −1, and also as the trapped hole distorts it. The elements' energies are our DFT code's too, as the chemical potentials are. The structures, the spins, the orbitals that decide which states count and the relaxation that follows a capture are VASP's. So are r²SCAN's own gap and band edges above, and the energy by which the perfect crystal traps a carrier, which therefore compares only roughly with the energies here.", "At the level (0/−1) the hole is localised on a single O (one with 2 Bi and 1 Si neighbours). Its energy is taken from the orbital that it empties, in the distorted cell with that orbital filled, since r²SCAN would spread it out, and moves with the valence-band top from r²SCAN to HSE06. It isn't known whether the defect can turn positive, since no starting structure put a second hole into the first one's distortion.", "At a charge of −1, it has 4 O at 1.65 Å, where V had 4 O at 1.71 Å. At a charge of 0 the defect has the localised hole. 78% of its orbital is on one O, with 13% in all on two more O nearby. The first O's bond to Si, of 1.65 Å, lengthens by 0.03 Å, and its 2 bonds to Bi, of 2.38 Å, lengthen by between 0.31 and 0.34 Å. The O moves 0.26 Å relative to those neighbours.", "At a charge of 0 the defect can capture an electron from the conduction-band bottom, which frees 3.40 eV. The atoms then move, by 4.5 amu^½ Å in mass-weighted distance, and give 1.37 eV to phonons, so the emission peaks at 2.03 eV. Of that relaxation, 0.55 eV is the correction for the cell's size, mostly for the ions' polarisation beyond it. The motion and its forces are only those within the cell. By the forces that set off that motion, the phonons' mean energy is 55 meV, and so the Huang–Rhys factor is 25. That makes the band 0.65 eV wide at half its height in the cold, and 0.73 eV at 300 K. The two states' parabolas cross 0.75 eV up, which is the classical barrier to capture without light. Any error in HSE06's gap passes into these energies. Stiff modes rule the phonons' mean energy, so the Huang–Rhys factor is a lower bound. The electron is taken from its band's edge, though by this method it first traps itself in this crystal, by 0.47 eV, which would lower the zero-phonon line by as much. In our tests in GaN, this method's emission peaks were 0.15 to 0.9 eV too low.", "O₂ is taken as no richer than at 1000 K and 1 bar, and all else is at 0 K. With the Fermi level less than 1.47 eV below the conduction-band bottom its energy is below zero, so it would form until it had pushed the Fermi level back.", "Another form of this crystal is 1 meV per atom lower, so this one may be unstable to a distortion that this supercell can't hold.", "With two or more holes, this defect may have a lower structure than the search found, since two O atoms can then bond, and not every pair was tried. So the values that this is likeliest to change aren't given, and the others are for the structures that were found.", "The remaining notes are on the crystal's structure and ground state.", "Without spin–orbit coupling, a wide gap in r²SCAN of an oxide of Bi is typically within about 10% of the measured edge of absorption."]}, "run_times": {"this_property": ["Our DFT code, r²SCAN single point, 5 runs: from 8 s (12 atoms, 4×4×4 k-mesh) to 30 s (48 atoms, 1 k-point, charged cell) on 4 vCPUs, summing to 1.8 min.", "Our DFT code, HSE06 single point with band energies (12 atoms, 4×4×4 k-mesh, bands at 3 k-points): 38 s on 16 vCPUs (AMD EPYC).", "Our DFT code, r²SCAN single point with band energies, 2 runs (12 atoms, 5×5×5 k-mesh): 7 s (bands at 4 k-points) and 25 s (bands at 14 k-points) on 4 vCPUs.", "Our DFT code, r²SCAN DFPT Γ-point phonons, permittivity and Born charges with their ground state (12 atoms, 5×5×5 k-mesh, further k-points of its own for the field's response): 34 s on 16 vCPUs (AMD EPYC).", "pydefect, finite-size charge corrections, 15 runs: 2 to 3 s each on 4 vCPUs, summing to 37 s.", "Its runs, timed or not, include those on the perfect crystal, and any on an element, but not those behind its hull of competing phases."]}}